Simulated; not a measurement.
{"formula": "Tl3Co2PaO6", "space_group": "C2/m", "property": "magnetic ground state among collinear orders", "method": {"name": "r²SCAN+U (U = 2.3 eV on Co)", "program": "dft", "known_error": "On oxides and halides with a U in our tests, it told rightly whether a magnet has a net moment or is an antiferromagnet in 158 of 184, missed measured ordered moments by 0.3 μB on average, and gave an order to 10 of 11 that really have none."}, "notes": ["The moments are spins alone, and a site's is that within a sphere whose radius is about 0.4 of its atom's shortest bond.", "A label such as O1 counts that element's sites, in the structure's order.", "The values with spin–orbit coupling rest on a further run, with no atom moved and the spins started along c. All the others leave it out.", "Few compounds of Pa have been made, so a missing competing phase is likelier than usual.", "In our tests on oxides, the gap in r²SCAN with a U missed measured ones by 0.5 eV on average, and was about as often too wide as too narrow.", "With spin–orbit coupling a gap in r²SCAN+U is usually too narrow, so it needn't be nearer the real one than the gap without."], "caution": "Some of these results are doubtful; see the notes after them.", "structure": {"cell": {"a": 5.66, "b": 9.811, "c": 6.754, "beta": 106.08}, "sites": [["Tl", "2a", 0, 0, 0], ["Tl", "4g", 0, 0.329, 0], ["Co", "4h", 0, 0.1665, 0.5], ["Pa", "2d", 0, 0.5, 0.5], ["O", "4i", 0.2211, 0, 0.6686], ["O", "8j", 0.2239, 0.3322, 0.6702]], "relaxed_in": "r²SCAN+U (U = 2.3 eV on Co)", "starting_structure": "a calculated one from the Alexandria database"}, "values": {"magnetic_order": "antiferromagnetic", "kind_of_order_is_decided_in_this_method": true, "net_moment_μB_per_formula_unit": 0.0, "site_moments_μB": {"Co": [2.63, -2.63], "O1": [0.07, -0.07], "O2": [0.06, -0.06]}, "with_spin_orbit": {"sizes_of_spin_moments_μB": {"Co": 2.62}}, "without_it_on_the_same_k_points": {"sizes_of_spin_moments_μB": {"Co": 2.63}}, "list_of_orders": [{"order": "the ground state's order (spins opposed in none of the Co–Co pairs at 3.27 Å and all at 6.76 Å)", "energy_meV_per_magnetic_atom": -1.6}, {"order": "spins opposed in 1/3 of the Co–Co pairs at 3.27 Å and all at 6.76 Å", "energy_meV_per_magnetic_atom": -1.4}, {"order": "spins opposed in 1/3 of the Co–Co pairs at 3.27 Å and 3/4 at 6.76 Å", "energy_meV_per_magnetic_atom": -1.3}, {"order": "spins opposed in 2/3 of the Co–Co pairs at 3.27 Å and half at 6.76 Å", "energy_meV_per_magnetic_atom": -1.2}, {"order": "parallel spins", "energy_meV_per_magnetic_atom": 0}, {"order": "spins opposed in all of the Co–Co pairs at 3.27 Å and half at 6.76 Å", "energy_meV_per_magnetic_atom": 0.5}]}, "ground_state": {"method": "r²SCAN+U", "program": "dft", "energy_above_hull_meV_per_atom": 124}, "notes_on_the_results": {"notes": ["By their coarse meshes of k-points, the list's energies can be several meV off.", "Spins are parallel out to 6.54 Å, and opposed in all of the Co–Co pairs at 6.76 Å and in all at 7.51 Å. The spins form alternating (001) layers, 6.5 Å apart.", "This is the lowest state found from 13 collinear starts. The list's distances and energies, per Co, are from rougher runs with fewer k-points, on the structure relaxed from parallel spins. With the full k-points, and relaxed only where that promised a gain, this state lies 1.4 meV per Co below parallel spins. Relaxing this order promised next to no gain, so its structure is the one to which the parallel start relaxed. The list leaves out further states, from −1.0 up.", "The electrons with a U may settle in several states, and this is the lowest that a search found in this cell."]}}